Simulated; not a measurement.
{"formula": "Cs2CO3", "space_group": "P2_1/c", "property": "formation and cohesive energy", "units": {"formation energy": "eV per atom", "cohesive energy": "eV per atom"}, "notes": ["These energies are for 0 K, without zero-point motion, and without spin–orbit coupling unless their method names it.", "The starting structure is a calculated one from the Materials Project, with 24 atoms in the primitive cell.", "A method without structure_from relaxed the crystal itself. Its time sums all of its runs on this crystal, with any search of magnetic orders. A method with structure_from starts from that ground state, whose runs its time leaves out, and so does one with relaxed_again_from, which then relaxes the crystal by its own method. Runs on elements and free atoms, which many crystals share, are mostly left out too. Machines differ, so like runs' times can differ severalfold. K-points are counted before symmetry."], "calculated": {"learned potentials": [{"method": "MACE-MPA-0 (a learned potential that was trained on PBE), at its own relaxed structure and not DFT's", "program": "UPET 0.3.1; MACE 0.3.16; ASE 3.30", "values": {"formation energy": -1.681}, "vCPU_hours": 0.96, "longest_run": "The learned potentials MACE-MPA-0, PET-MAD, PET-OMat and PET-OMATPES, relaxation in each (24 atoms): 2.0 min on 4 vCPUs (AMD EPYC)", "time_is_shared_with": ["PET-MAD", "PET-OMATPES", "PET-OMat"]}, {"method": "PET-MAD (a learned potential that was trained on r²SCAN), at its own relaxed structure and not DFT's", "program": "UPET 0.3.1; MACE 0.3.16; ASE 3.30", "values": {"formation energy": -1.886}, "vCPU_hours": 0.96, "longest_run": "The learned potentials MACE-MPA-0, PET-MAD, PET-OMat and PET-OMATPES, relaxation in each (24 atoms): 2.0 min on 4 vCPUs (AMD EPYC)", "time_is_shared_with": ["PET-OMATPES", "PET-OMat", "MACE-MPA-0"]}, {"method": "PET-OMat (a learned potential that was trained on PBE), at its own relaxed structure and not DFT's", "program": "UPET 0.3.1; MACE 0.3.16; ASE 3.30", "values": {"formation energy": -1.741}, "vCPU_hours": 0.96, "longest_run": "The learned potentials MACE-MPA-0, PET-MAD, PET-OMat and PET-OMATPES, relaxation in each (24 atoms): 2.0 min on 4 vCPUs (AMD EPYC)", "time_is_shared_with": ["PET-MAD", "PET-OMATPES", "MACE-MPA-0"]}, {"method": "PET-OMATPES (a learned potential that was trained on r²SCAN), at its own relaxed structure and not DFT's", "program": "UPET 0.3.1; MACE 0.3.16; ASE 3.30", "values": {"formation energy": -1.856}, "vCPU_hours": 0.96, "longest_run": "The learned potentials MACE-MPA-0, PET-MAD, PET-OMat and PET-OMATPES, relaxation in each (24 atoms): 2.0 min on 4 vCPUs (AMD EPYC)", "time_is_shared_with": ["PET-MAD", "PET-OMat", "MACE-MPA-0"]}], "the local density approximation": [{"method": "LDA", "program": "our DFT code", "notes": ["Its PAW files were made for PBE, and in tests two programs' LDA formation energies typically differed by 0.01 eV per atom, and by 0.02 in oxides."], "values": {"formation energy": -2.015}, "vCPU_hours": 0.32, "longest_run": "Our DFT code, LDA single point (24 atoms, 24 k-points, spin-polarised): 35 s on 4 vCPUs (Intel Xeon)"}], "GGAs": [{"method": "BLYP", "program": "our DFT code", "values": {"formation energy": -1.753}, "vCPU_hours": 0.56, "longest_run": "Our DFT code, BLYP single point (24 atoms, 24 k-points, spin-polarised): 45 s on 4 vCPUs (Intel Xeon)", "notes_on_the_results": {"notes": ["Its relaxed structure has space group Pnma."]}}, {"method": "PBE", "program": "VASP 6.6.1", "values": {"formation energy": -1.739}}, {"method": "PBE", "program": "our DFT code", "values": {"formation energy": -1.738}, "vCPU_hours": 0.39, "longest_run": "Our DFT code, PBE single point (24 atoms, 24 k-points, spin-polarised): 43 s on 4 vCPUs (Intel Xeon)"}, {"method": "PBEsol", "program": "our DFT code", "values": {"formation energy": -1.811}, "vCPU_hours": 0.41, "longest_run": "Our DFT code, PBEsol single point (24 atoms, 24 k-points, spin-polarised): 40 s on 4 vCPUs (Intel Xeon)"}, {"method": "PBEsol", "program": "VASP 6.6.1", "values": {"formation energy": -1.814}}, {"method": "revPBE", "program": "our DFT code", "values": {"formation energy": -1.629}, "vCPU_hours": 0.93, "longest_run": "Our DFT code, revPBE relaxation (24 atoms, 24 k-points, 14 steps): 74 s on 16 vCPUs (Intel Xeon)", "notes_on_the_results": {"notes": ["Its relaxed structure has space group Pnma."]}}, {"method": "RPBE", "program": "our DFT code", "values": {"formation energy": -1.625}, "vCPU_hours": 0.39, "longest_run": "Our DFT code, RPBE single point (24 atoms, 24 k-points, spin-polarised): 35 s on 4 vCPUs (Intel Xeon)", "notes_on_the_results": {"notes": ["Its relaxed structure has space group Pnma, to within 0.1 Å."]}}], "GGAs with dispersion forces": [{"method": "BEEF-vdW", "program": "VASP 6.6.1", "values": {"formation energy": -1.78}}, {"method": "optB86b-vdW", "program": "VASP 6.6.1", "values": {"formation energy": -1.89}}, {"method": "optB88-vdW", "program": "VASP 6.6.1", "values": {"formation energy": -1.927}}, {"method": "PBE+D3", "program": "our DFT code", "values": {"formation energy": -1.81}, "vCPU_hours": 0.29, "longest_run": "Our DFT code, PBE+D3 single point (24 atoms, 24 k-points, spin-polarised): 43 s on 4 vCPUs (Intel Xeon)"}, {"method": "rev-vdW-DF2", "program": "VASP 6.6.1", "values": {"formation energy": -1.863}}, {"method": "revPBE+D3", "program": "our DFT code", "values": {"formation energy": -1.753}, "vCPU_hours": 0.38, "longest_run": "Our DFT code, revPBE+D3 single point (24 atoms, 24 k-points, spin-polarised): 46 s on 4 vCPUs (Intel Xeon)"}, {"method": "rVV10", "program": "VASP 6.6.1", "values": {"formation energy": -1.876}}, {"method": "vdW-DF-cx", "program": "VASP 6.6.1", "caution": "Some of these results are doubtful; see the notes after them.", "values": {"formation energy": -1.855}, "notes_on_the_results": {"notes": ["Its relaxation moved far from the starting structure, so its bonding may differ from the real crystal's."]}}, {"method": "vdW-DF2", "program": "VASP 6.6.1", "values": {"formation energy": -1.898}}, {"method": "vdW-DF3-opt2", "program": "VASP 6.6.1", "values": {"formation energy": -1.891}}, {"method": "BEEF-vdW, with its ensemble's spread", "program": "VASP 6.6.1", "relaxed_again_from": "r²SCAN", "uncertainty_of_the_calculation": {"formation energy": 0.15}, "values": {"formation energy": -1.78}}], "meta-GGAs": [{"method": "LAK", "program": "VASP 6.6.1", "values": {"formation energy": -1.912}}, {"method": "MS2", "program": "VASP 6.6.1", "values": {"formation energy": -1.769}}, {"method": "revTPSS", "program": "VASP 6.6.1", "notes": ["In our tests this functional took one or more elements, which it isn't run on, to energies that seem too low by over 0.1 eV per atom. A compound could do the same."], "values": {"formation energy": -1.736}}, {"method": "r²SCAN", "program": "our DFT code", "values": {"formation energy": -1.882, "cohesive energy": 4.8}, "vCPU_hours": 0.41, "longest_run": "Our DFT code, r²SCAN relaxation (24 atoms, 24 k-points, 9 steps): 16 s on 16 vCPUs (AMD EPYC)"}, {"method": "r²SCAN", "program": "VASP 6.6.1", "values": {"formation energy": -1.881, "cohesive energy": 4.78}}, {"method": "r²SCAN", "program": "ABINIT 10.8.3", "notes": ["With this program's PAW files, the formation energies of some oxides, nitrides and fluorides lay 0.04 to 0.07 eV per atom from another program's in tests."], "values": {"formation energy": -1.875}}, {"method": "r²SCAN+D3", "program": "our DFT code", "values": {"formation energy": -1.918}, "vCPU_hours": 0.59, "longest_run": "Our DFT code, r²SCAN+D3 relaxation (24 atoms, 24 k-points, 9 steps): 35 s on 16 vCPUs (Intel Xeon)"}, {"method": "r²SCAN+D4", "program": "our DFT code", "values": {"formation energy": -1.903}, "vCPU_hours": 0.43, "longest_run": "Our DFT code, r²SCAN+D4 relaxation (24 atoms, 12 k-points, 8 steps): 22 s on 16 vCPUs (Intel Xeon)"}, {"method": "r²SCAN+rVV10", "program": "our DFT code", "caution": "Some of these results are doubtful; see the notes after them.", "values": {"formation energy": -1.94, "cohesive energy": 4.91}, "vCPU_hours": 0.37, "longest_run": "Our DFT code, r²SCAN+rVV10 single point with band energies (24 atoms, 24 k-points, bands at 75 k-points): 20 s on 16 vCPUs (AMD EPYC)", "notes_on_the_results": {"notes": ["Its relaxation moved far from the starting structure, so its bonding may differ from the real crystal's."]}}, {"method": "SCAN", "program": "VASP 6.6.1", "values": {"formation energy": -1.912}}], "hybrid functionals": [{"method": "B3LYP", "program": "our DFT code", "caution": "Some of these results are doubtful; see the notes after them.", "values": {"formation energy": -1.833}, "vCPU_hours": 1.2, "longest_run": "Our DFT code, B3LYP relaxation (24 atoms, 8 k-points, 9 steps): 2.2 min on 16 vCPUs (Intel Xeon)", "notes_on_the_results": {"notes": ["Its relaxation moved far from the starting structure, so its bonding may differ from the real crystal's."]}}, {"method": "HSE06", "program": "our DFT code", "values": {"formation energy": -1.776}, "vCPU_hours": 0.81, "longest_run": "Our DFT code, HSE06 relaxation (24 atoms, 8 k-points, 10 steps): 65 s on 16 vCPUs (AMD EPYC)"}, {"method": "HSE06", "program": "VASP 6.6.1", "values": {"formation energy": -1.778}}, {"method": "HSE06+D3", "program": "our DFT code", "values": {"formation energy": -1.89}, "vCPU_hours": 0.96, "longest_run": "Our DFT code, HSE06+D3 relaxation (24 atoms, 8 k-points, 9 steps): 73 s on 16 vCPUs (AMD EPYC)"}, {"method": "HSEsol", "program": "our DFT code", "values": {"formation energy": -1.842}, "vCPU_hours": 2.8, "longest_run": "Our DFT code, HSEsol relaxation (24 atoms, 8 k-points, 6 steps): 6.2 min on 16 vCPUs (AMD EPYC)"}, {"method": "PBE0", "program": "our DFT code", "values": {"formation energy": -1.791}, "vCPU_hours": 1.4, "longest_run": "Our DFT code, PBE0 relaxation (24 atoms, 8 k-points, 11 steps): 2.5 min on 16 vCPUs (Intel Xeon)"}, {"method": "r²SCAN0", "program": "our DFT code", "values": {"formation energy": -1.887}, "vCPU_hours": 0.96, "longest_run": "Our DFT code, r²SCAN0 relaxation (24 atoms, 8 k-points, 5 steps): 53 s on 16 vCPUs (AMD EPYC)"}, {"method": "r²SCANh", "program": "our DFT code", "values": {"formation energy": -1.884}, "vCPU_hours": 0.97, "longest_run": "Our DFT code, r²SCANh single point with band energies (24 atoms, 12 k-points, bands at 2 k-points): 61 s on 16 vCPUs (Intel Xeon)"}], "quantum Monte Carlo and coupled clusters": [{"method": "diffusion Monte Carlo", "program": "QMCPACK 4.4.0; Quantum ESPRESSO 7.5", "structure_from": "r²SCAN", "uncertainty_of_the_calculation": {"cohesive energy": 0.08}, "values": {"cohesive energy": 4.84}}]}, "without_a_value": [{"methods": ["AM05 in VASP"], "why": "It ran, and gave no value of this that we count. Its report says: Elemental C couldn't be calculated in AM05, so there is no formation energy."}, {"methods": ["r²SCAN-L in VASP"], "why": "Our set-up doesn't run it."}, {"methods": ["OFR2 in VASP"], "why": "Our set-up doesn't run it."}, {"methods": ["AFQMC on cohesion, on r²SCAN in our DFT code"], "why": "Our set-up doesn't run it: Its cell has over 96 electrons to be walked, which is too many for the memory that a run is given here, in the larger basis that a cohesive energy needs."}, {"methods": ["the RPA on formation and cohesion, on r²SCAN in our DFT code"], "why": "Our set-up doesn't run it: For the cell of this crystal, with 24 atoms in 508 Å³, one of the RPA's runs could outlast the 20 hours on 32 vCPUs that a run is given here. The time also goes by a cell's electrons and its symmetry."}]}